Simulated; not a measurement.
{"formula": "NbV2Pd8", "space_group": "C2/m", "property": "Bader charges", "method": {"name": "r²SCAN, with Bader's analysis of the density", "program": "our DFT code", "known_error": "In our tests on over 100 crystals, our DFT code's and VASP's mean charges of an element differed by 0.01 e in the median, and by about 0.3 e at most, in perchlorates, where our DFT code's match a calculation with all the electrons."}, "notes": ["Sites are numbered by element in the order of the structure's list, and are given only where an element's atoms differ by 0.05 e or more.", "A Bader charge is not an oxidation state: in a salt it's usually smaller, and in an alloy it also counts how the atoms share the space.", "Our own script averages the atoms' charges, and gives any maximum of the density on a bond between two like atoms of a non-metal or metalloid to those atoms.", "Electrons between the atoms, as in an electride, count as an atom's unless the density has a maximum there.", "The remaining notes are on the crystal's structure and ground state.", "r²SCAN can give a metal moments that are too large, or that the real one lacks, and can choose the wrong order."], "caution": "The crystal's structure or ground state is in some doubt; see the notes after the results.", "structure": {"cell": {"a": 14.042, "b": 3.912, "c": 6.23, "beta": 106.85}, "sites": [["Nb", "2a", 0, 0, 0], ["V", "4i", 0.2782, 0, 0.3571], ["Pd", "4i", 0.0991, 0, 0.4539], ["Pd", "4i", 0.1815, 0, 0.9167], ["Pd", "4i", 0.3598, 0, 0.809], ["Pd", "4i", 0.4555, 0, 0.2694]], "relaxed_in": "r²SCAN", "starting_structure": "a calculated one from the Alexandria database"}, "values": {"mean_charges_e": {"Nb": 1.52, "V": 1.18, "Pd": -0.48}, "charges_of_unlike_sites_e": {"Pd1": -0.54, "Pd2": -0.45, "Pd3": -0.56, "Pd4": -0.39}, "mean_basin_volumes_Å3": {"Nb": 12.7, "V": 10.4, "Pd": 16.3}}, "ground_state": {"method": "r²SCAN", "program": "our DFT code", "energy_above_hull_meV_per_atom": 34, "magnetic_order": "antiferromagnetic"}, "notes_on_the_results": {"notes": ["The remaining notes are on the crystal's structure and ground state.", "A non-collinear magnetic order, of which none was calculated, is likely to be lower.", "In its magnetic order, a distortion shifts atoms by up to 0.02 Å, which is averaged out in the structure that is given."]}, "run_times": {"this_property": ["Our DFT code, r²SCAN single point with Bader charges (22 atoms, 320 k-points, spin-polarised): 3.6 min on 16 vCPUs (AMD EPYC)."]}}